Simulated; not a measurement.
{"formula": "Bi3Ga5O12", "space_group": "Ia-3d", "property": "point defect", "of": {"defect": "Cl on O's site"}, "method": {"name": "HSE06 supercell at one k-point, with the atoms held where r²SCAN left them after a search in PBEsol, and corrected for its size", "program": "VASP 6.6.1, with our DFT code for the band gap and the permittivities, and pydefect 0.10.1 for the correction"}, "notes": ["Charges from +1 to −1 were calculated, in a supercell of 80 atoms whose images lie 10.9 Å apart. There, at one mean-value k-point, away from Γ, VASP relaxed twelve defect structures with PBEsol, and then, with r²SCAN, the best at each charge that the defect held. A relaxation stops, often at its first step in the second functional, once it is predicted to gain under 4 meV more in the first or 8 meV in the second, and that gain is counted. One that runs out of steps may have up to 50 meV left. The size correction (after Kumagai and Oba) uses a static permittivity of 54.", "Only the nearest neighbours are listed, so longer bonds may be left out.", "In such a compound of Bi, HSE06's gap may be too wide as well as too narrow, and the levels' depths err with it.", "The remaining notes are on the crystal's structure and ground state.", "With spin–orbit coupling a gap in r²SCAN is usually too narrow, so it needn't be nearer the real one than the gap without."], "caution": "Some of these results are doubtful; see the notes after them.", "values": {"host_band_gap_eV": 4.41, "stable_charges": null, "transition_levels": [{"charges": "+1/-1", "above_valence_band_eV": null, "below_conduction_band_eV": null}]}, "structure": {"cell": {"a": 12.534}, "sites": [["Bi", "24c", 0.125, 0, 0.25], ["Ga", "16a", 0, 0, 0], ["Ga", "24d", 0.375, 0, 0.25], ["O", "96h", 0.0311, 0.0514, 0.6478]], "relaxed_in": "r²SCAN", "starting_structure": "a calculated one from the Alexandria database"}, "ground_state": {"method": "r²SCAN", "program": "our DFT code", "energy_above_hull_meV_per_atom": 25, "magnetic_order": "none"}, "notes_on_the_results": {"notes": ["VASP then ran HSE06 on four of the defect's structures and on the perfect cell, with the atoms held. Those are the states that were stable in r²SCAN or might become so, and the hybrid hasn't tested any other charge. The valence-band top is the perfect cell's highest level, moved by r²SCAN's step from its k-point to the true top, and the gap of 4.4 eV is HSE06's by our DFT code. These values leave out spin–orbit coupling, which narrows the ground state's gap by 0.59 eV.", "As the Fermi level rises through the gap, the defect's charge seems to go from +1 to −1. (+1/−1) isn't settled: at a charge of 0, the study in r²SCAN, with self-interaction taken out, traps its electron, and the hybrid binds it less than that study does, and by under 0.6 eV if at all, on a structure from that study. Whatever that state's energy, the charges +1 and −1 cross 3.49 eV above the valence-band top and 0.92 eV below the conduction-band bottom, so the donor level is at least that deep. The charge of −1 may not be stable at all, since the state at a charge of 0 may lie lower.", "Counting from the valence-band top, the study from r²SCAN's energies, in the same gap, has (+1/−1) at 3.39 eV.", "At a charge of +1, it has 2 Ga at 2.25 to 2.40 Å and 2 Bi at 2.82 to 2.85 Å, where O had 2 Ga at 1.86 to 2.00 Å and 2 Bi at 2.43 to 2.54 Å, and lies 0.3 Å off the site. At a charge of −1, it has 2 Ga at 2.44 to 2.61 Å, 2 Bi at 2.76 to 2.86 Å and 5 O at 2.87 to 2.97 Å, where O had 2 Ga at 1.86 to 2.00 Å, 2 Bi at 2.43 to 2.54 Å and 4 O at 2.87 to 3.11 Å, and lies 0.4 Å off the site, and one Ga atom has moved 1.1 Å away from the defect's site.", "These further numbers aren't settled. A state at a charge of 0 isn't counted, since a carrier is bound less than in r²SCAN with its self-interaction taken out. If it is counted, then by HSE06's own states, at +1, 0 and −1, the metastable (+1/0) lies 0.55 eV below the conduction-band bottom.", "The remaining notes are on the crystal's structure and ground state.", "The ground state's band edges weren't searched for again with spin–orbit coupling, so its gap with that may be too wide.", "Without spin–orbit coupling, a wide gap in r²SCAN of an oxide of Bi is typically within about 10% of the measured edge of absorption."], "on_the_method": {"known_error": "Twenty donors' levels were 0.13 eV from measured ones on average, but the eight deeper than 0.1 eV were 0.3 off and the worst 1.2."}}, "run_times": {"this_property": ["Our DFT code, r²SCAN single point (80 atoms, 3×3×3 k-mesh): 11 s on 16 vCPUs (AMD EPYC).", "Our DFT code, HSE06 single point with band energies (80 atoms, 2×2×2 k-mesh, bands at 2 k-points): 6.7 min on 32 vCPUs (Intel Xeon).", "Our DFT code, r²SCAN single point with band energies (80 atoms, 3×3×3 k-mesh, bands at 4 k-points): 14 s on 16 vCPUs (AMD EPYC).", "Our DFT code, r²SCAN DFPT Γ-point phonons, permittivity and Born charges with their ground state (80 atoms, 3×3×3 k-mesh, further k-points of its own for the field's response): 8.0 min on 16 vCPUs (AMD EPYC).", "pydefect, finite-size charge corrections, 18 runs: 2 to 3 s each on 4 vCPUs (AMD EPYC), summing to 41 s.", "Its runs, timed or not, include those on the perfect crystal, and the semilocal search for the defect's structures."]}}